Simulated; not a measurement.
{"material": "AlP/Si₀.₀₃₁₂₅Ge₀.₉₆₈₇₅ on ZnS₀.₅Se₀.₅(110)", "family": "junctions between semiconductors of different families", "design": {"substrate": "ZnS0.5Se0.5", "face": "110", "first": "AlP", "second": "Si0.03125Ge0.96875"}, "junction": "AlP/Si₀.₀₃₁₂₅Ge₀.₉₆₈₇₅ on ZnS₀.₅Se₀.₅(110)", "substrate": "ZnS0.5Se0.5", "face": "110", "method": "VASP. Each layer is strained to the substrate's lattice and relaxed in r²SCAN+rVV10. Its band edges are HSE06's, plus the shift that spin–orbit coupling gives the valence edge in r²SCAN. A superlattice of the two, relaxed in r²SCAN, lines them up. An alloy's conduction edge is the centre of its lowest unfolded valley. Its valence edge comes from the centre of its cell's three top levels, split again by the standard three-band formula, with its parents' calculated splitting under this strain and the cell's own strength of spin–orbit coupling.", "check_against_measurements": {"summary": "Against 14 measured junctions between families, the barrier for holes missed by 0.38 eV on average and by up to 0.75. Ten have germanium or its tin alloy as one side, six of them from one laboratory, and all ten steps came out too large in size. Only two join a III–V to a II–VI, and both came out about 0.2 eV too small. The other two, with silicon and copper chloride, came out 0.6 eV too small, and silicon-rich layers were left out of these rules after that was seen. Ten were measured on (001), where the offset depends on the interface's make-up, and all were calculated on (110). Barriers for electrons missed by 0.34 on average, their changes were no better than predicting none, and the gaps weren't scored.", "properties": {"barrier for holes": {"bar": "missed, with values 0.38 eV off on average against a bar of 0.34, though its error in a change is 0.17 where predicting no change has 0.49", "least_change_taken_as_resolved": "0.65 eV"}}, "failed": {"barrier for electrons": "an error in a change of 0.34 eV, against a bar of 0.17 and 0.33 for predicting no change"}}, "limits": "The atoms are at rest and the interfaces abrupt. Each layer is taken as coherent and uniform, whether or not it could be grown so. This method's gaps are mostly too small, by up to about 0.3 eV in cubic III–V compounds, 0.5 in cubic II–VI ones and 0.9 in ZnO, so it can close a narrow gap that is really open. Real interfaces between families mix and dope each other, which is left out. Against the centre of the top levels in cells of 256 atoms, in r²SCAN without spin–orbit coupling, an alloy's valence edge was mostly within 0.04 eV, but up to 0.12 too low in alloys of very unlike anions, whose highest, partly localised level lay up to 0.18 above it. The small cell also mixes the valleys, so the conduction edge can lie 0.3 eV above the cell's lowest level, and is then uncertain by about 0.1.", "definition": "A barrier is the step in energy that a carrier meets in passing from the first layer into the second, as the mean of the superlattice's two interfaces. For electrons it is the second layer's conduction edge less the first's, and for holes the first layer's valence edge less the second's.", "barriers_eV": {"HSE06": {"electrons": 0.252, "holes": -1.848}, "HSE06 with spin–orbit coupling": {"electrons": 0.252, "holes": -1.921}}, "alignment_as_calculated": "of type II, with electrons in the first layer and holes in the second, whose edges lie 0.29 eV apart (within the method's error of touching), though its smaller barrier is near enough to zero for the method's error to change the type", "first_layer": {"material": "AlP", "cell": "four atoms", "unstrained_a_by_Vegards_law_A": 5.463, "mean_strain_in_plane_percent": 0.84, "strain_along_growth_axis_percent": -0.48, "mean_tensile_stress_in_plane_GPa": 1.6, "mean_bond_lengths_A": {"Al–P": 2.375}, "band_gap_eV": {"HSE06": 2.212, "HSE06 with spin–orbit coupling": 2.206}, "HSE06_valleys_above_conduction_edge_eV": {"X": [0.0, 0.0, 0.03], "Δ": [0.17, 0.17, 0.19], "L": [1.25, 1.25, 1.37, 1.37], "Γ": [1.8]}, "r2SCAN_splitting_of_top_two_valence_bands_eV": 0.087, "structure_before_relaxing": {"cell_A": [[3.895, 0.0, 0.0], [0.0, 5.509, 0.0], [0.0, 0.0, 3.844]], "symbols": ["Al", "P", "Al", "P"], "positions_A": [[0.0, 0.0, 0.961], [0.0, 1.377, 2.883], [1.948, 2.754, 2.883], [1.948, 4.132, 0.961]]}, "structure_after_relaxing": {"cell_A": [[3.895, 0.0, 0.0], [0.0, 5.509, 0.0], [0.0, 0.0, 3.844]], "symbols": ["Al", "P", "Al", "P"], "positions_A": [[-0.0, -0.005, 0.961], [0.0, 1.382, 2.883], [1.948, 2.749, 2.883], [1.948, 4.137, 0.961]]}}, "second_layer": {"material": "Si0.03125Ge0.96875", "cell": "one special quasirandom structure of 32 atoms", "unstrained_a_by_Vegards_law_A": 5.643, "mean_strain_in_plane_percent": -2.37, "strain_along_growth_axis_percent": 1.2, "mean_tensile_stress_in_plane_GPa": -4.5, "mean_bond_lengths_A": {"Ge–Ge": 2.417, "Si–Ge": 2.38}, "band_gap_eV": {"HSE06": 0.616, "HSE06 with spin–orbit coupling": 0.537}, "HSE06_valleys_above_conduction_edge_eV": {"L": [0.44, 0.44, 0.0, 0.0], "Δ": [0.31, 0.31, 0.03], "X": [0.48, 0.48, 0.04], "Γ": [0.53]}, "splitting_of_top_two_valence_bands_from_its_parents_under_this_strain_eV": 0.133, "small_cells_own_highest_level_above_the_valence_edge_eV": 0.001, "structure_before_relaxing": {"cell_A": [[7.791, 0.0, 0.0], [0.0, 11.018, 0.0], [0.0, 0.0, 8.096]], "symbols": ["Si", "Ge", "Ge", "Ge", "Ge", "Ge", "Ge", "Ge", "Ge", "Ge", "Ge", "Ge", "Ge", "Ge", "Ge", "Ge", "Ge", "Ge", "Ge", "Ge", "Ge", "Ge", "Ge", "Ge", "Ge", "Ge", "Ge", "Ge", "Ge", "Ge", "Ge", "Ge"], "positions_A": [[0.0, 0.0, 1.012], [0.0, 1.377, 3.036], [1.948, 2.754, 3.036], [1.948, 4.132, 1.012], [0.0, 0.0, 5.06], [0.0, 1.377, 7.084], [1.948, 2.754, 7.084], [1.948, 4.132, 5.06], [0.0, 5.509, 1.012], [0.0, 6.886, 3.036], [1.948, 8.264, 3.036], [1.948, 9.641, 1.012], [0.0, 5.509, 5.06], [0.0, 6.886, 7.084], [1.948, 8.264, 7.084], [1.948, 9.641, 5.06], [3.895, 0.0, 1.012], [3.895, 1.377, 3.036], [5.843, 2.754, 3.036], [5.843, 4.132, 1.012], [3.895, 0.0, 5.06], [3.895, 1.377, 7.084], [5.843, 2.754, 7.084], [5.843, 4.132, 5.06], [3.895, 5.509, 1.012], [3.895, 6.886, 3.036], [5.843, 8.264, 3.036], [5.843, 9.641, 1.012], [3.895, 5.509, 5.06], [3.895, 6.886, 7.084], [5.843, 8.264, 7.084], [5.843, 9.641, 5.06]]}, "structure_after_relaxing": {"cell_A": [[7.791, 0.0, 0.0], [0.0, 11.018, 0.0], [0.0, 0.0, 8.076]], "symbols": ["Si", "Ge", "Ge", "Ge", "Ge", "Ge", "Ge", "Ge", "Ge", "Ge", "Ge", "Ge", "Ge", "Ge", "Ge", "Ge", "Ge", "Ge", "Ge", "Ge", "Ge", "Ge", "Ge", "Ge", "Ge", "Ge", "Ge", "Ge", "Ge", "Ge", "Ge", "Ge"], "positions_A": [[-0.0, 0.012, 1.01], [-0.0, 1.341, 3.0], [1.943, 2.763, 3.025], [1.948, 4.117, 1.01], [-0.0, 0.017, 5.048], [-0.0, 1.341, 7.095], [1.943, 2.763, 7.071], [1.943, 4.111, 5.048], [0.0, 5.523, 1.01], [0.0, 6.871, 3.028], [1.944, 8.284, 3.024], [1.922, 9.649, 1.01], [0.0, 5.524, 5.048], [0.0, 6.871, 7.067], [1.944, 8.284, 7.071], [1.946, 9.626, 5.048], [3.895, 0.015, 1.01], [3.895, 1.363, 3.029], [5.848, 2.763, 3.025], [5.843, 4.117, 1.01], [3.895, 0.014, 5.048], [3.895, 1.363, 7.067], [5.848, 2.763, 7.071], [5.848, 4.111, 5.048], [3.895, 5.525, 1.01], [3.895, 6.878, 3.025], [5.847, 8.284, 3.024], [5.869, 9.649, 1.01], [3.895, 5.522, 5.048], [3.895, 6.878, 7.07], [5.847, 8.284, 7.071], [5.845, 9.626, 5.048]]}}, "superlattice_before_relaxing": {"cell_A": [[7.791, 0.0, 0.0], [0.0, 11.018, 0.0], [0.0, 0.0, 31.53]], "symbols": ["Al", "P", "Al", "P", "Al", "P", "Al", "P", "Al", "P", "Al", "P", "Al", "P", "Al", "P", "Al", "P", "Al", "P", "Al", "P", "Al", "P", "Al", "P", "Al", "P", "Al", "P", "Al", "P", "Al", "P", "Al", "P", "Al", "P", "Al", "P", "Al", "P", "Al", "P", "Al", "P", "Al", "P", "Al", "P", "Al", "P", "Al", "P", "Al", "P", "Al", "P", "Al", "P", "Al", "P", "Al", "P", "Si", "Ge", "Ge", "Ge", "Ge", "Ge", "Ge", "Ge", "Ge", "Ge", "Ge", "Ge", "Ge", "Ge", "Ge", "Ge", "Ge", "Ge", "Ge", "Ge", "Ge", "Ge", "Ge", "Ge", "Ge", "Ge", "Ge", "Ge", "Ge", "Ge", "Ge", "Ge", "Si", "Ge", "Ge", "Ge", "Ge", "Ge", "Ge", "Ge", "Ge", "Ge", "Ge", "Ge", "Ge", "Ge", "Ge", "Ge", "Ge", "Ge", "Ge", "Ge", "Ge", "Ge", "Ge", "Ge", "Ge", "Ge", "Ge", "Ge", "Ge", "Ge", "Ge", "Ge"], "positions_A": [[7.791, 11.013, 0.961], [7.791, 1.382, 2.883], [1.948, 2.749, 2.883], [1.948, 4.137, 0.961], [7.791, 11.013, 4.805], [7.791, 1.382, 6.728], [1.948, 2.749, 6.728], [1.948, 4.137, 4.805], [7.791, 11.013, 8.65], [7.791, 1.382, 10.572], [1.948, 2.749, 10.572], [1.948, 4.137, 8.65], [7.791, 11.013, 12.494], [7.791, 1.382, 14.416], [1.948, 2.749, 14.416], [1.948, 4.137, 12.494], [7.791, 5.504, 0.961], [7.791, 6.891, 2.883], [1.948, 8.258, 2.883], [1.948, 9.646, 0.961], [7.791, 5.504, 4.805], [7.791, 6.891, 6.728], [1.948, 8.258, 6.728], [1.948, 9.646, 4.805], [7.791, 5.504, 8.65], [7.791, 6.891, 10.572], [1.948, 8.258, 10.572], [1.948, 9.646, 8.65], [7.791, 5.504, 12.494], [7.791, 6.891, 14.416], [1.948, 8.258, 14.416], [1.948, 9.646, 12.494], [3.895, 11.013, 0.961], [3.895, 1.382, 2.883], [5.843, 2.749, 2.883], [5.843, 4.137, 0.961], [3.895, 11.013, 4.805], [3.895, 1.382, 6.728], [5.843, 2.749, 6.728], [5.843, 4.137, 4.805], [3.895, 11.013, 8.65], [3.895, 1.382, 10.572], [5.843, 2.749, 10.572], [5.843, 4.137, 8.65], [3.895, 11.013, 12.494], [3.895, 1.382, 14.416], [5.843, 2.749, 14.416], [5.843, 4.137, 12.494], [3.895, 5.504, 0.961], [3.895, 6.891, 2.883], [5.843, 8.258, 2.883], [5.843, 9.646, 0.961], [3.895, 5.504, 4.805], [3.895, 6.891, 6.728], [5.843, 8.258, 6.728], [5.843, 9.646, 4.805], [3.895, 5.504, 8.65], [3.895, 6.891, 10.572], [5.843, 8.258, 10.572], [5.843, 9.646, 8.65], [3.895, 5.504, 12.494], [3.895, 6.891, 14.416], [5.843, 8.258, 14.416], [5.843, 9.646, 12.494], [7.791, 0.012, 16.387], [7.791, 1.341, 18.377], [1.943, 2.763, 18.402], [1.948, 4.117, 16.387], [7.791, 0.017, 20.425], [7.791, 1.341, 22.473], [1.943, 2.763, 22.448], [1.943, 4.111, 20.425], [7.791, 5.523, 16.387], [0.0, 6.871, 18.406], [1.944, 8.284, 18.402], [1.922, 9.649, 16.387], [7.791, 5.524, 20.425], [0.0, 6.871, 22.444], [1.944, 8.284, 22.449], [1.946, 9.626, 20.425], [3.895, 0.015, 16.387], [3.895, 1.363, 18.406], [5.848, 2.763, 18.402], [5.843, 4.117, 16.387], [3.895, 0.014, 20.425], [3.895, 1.363, 22.444], [5.848, 2.763, 22.448], [5.848, 4.111, 20.425], [3.895, 5.525, 16.387], [3.895, 6.878, 18.402], [5.847, 8.284, 18.402], [5.869, 9.649, 16.387], [3.895, 5.522, 20.425], [3.895, 6.878, 22.448], [5.847, 8.284, 22.449], [5.845, 9.626, 20.425], [7.791, 0.012, 24.463], [7.791, 1.341, 26.454], [1.943, 2.763, 26.478], [1.948, 4.117, 24.463], [7.791, 0.017, 28.501], [7.791, 1.341, 30.549], [1.943, 2.763, 30.525], [1.943, 4.111, 28.501], [7.791, 5.523, 24.463], [0.0, 6.871, 26.482], [1.944, 8.284, 26.478], [1.922, 9.649, 24.463], [7.791, 5.524, 28.501], [0.0, 6.871, 30.521], [1.944, 8.284, 30.525], [1.946, 9.626, 28.501], [3.895, 0.015, 24.463], [3.895, 1.363, 26.482], [5.848, 2.763, 26.478], [5.843, 4.117, 24.463], [3.895, 0.014, 28.501], [3.895, 1.363, 30.52], [5.848, 2.763, 30.525], [5.848, 4.111, 28.501], [3.895, 5.525, 24.463], [3.895, 6.878, 26.479], [5.847, 8.284, 26.478], [5.869, 9.649, 24.463], [3.895, 5.522, 28.501], [3.895, 6.878, 30.524], [5.847, 8.284, 30.525], [5.845, 9.626, 28.501]]}, "superlattice_after_relaxing": {"cell_A": [[7.791, 0.0, 0.0], [0.0, 11.018, 0.0], [0.0, 0.0, 31.53]], "symbols": ["Al", "P", "Al", "P", "Al", "P", "Al", "P", "Al", "P", "Al", "P", "Al", "P", "Al", "P", "Al", "P", "Al", "P", "Al", "P", "Al", "P", "Al", "P", "Al", "P", "Al", "P", "Al", "P", "Al", "P", "Al", "P", "Al", "P", "Al", "P", "Al", "P", "Al", "P", "Al", "P", "Al", "P", "Al", "P", "Al", "P", "Al", "P", "Al", "P", "Al", "P", "Al", "P", "Al", "P", "Al", "P", "Si", "Ge", "Ge", "Ge", "Ge", "Ge", "Ge", "Ge", "Ge", "Ge", "Ge", "Ge", "Ge", "Ge", "Ge", "Ge", "Ge", "Ge", "Ge", "Ge", "Ge", "Ge", "Ge", "Ge", "Ge", "Ge", "Ge", "Ge", "Ge", "Ge", "Ge", "Ge", "Si", "Ge", "Ge", "Ge", "Ge", "Ge", "Ge", "Ge", "Ge", "Ge", "Ge", "Ge", "Ge", "Ge", "Ge", "Ge", "Ge", "Ge", "Ge", "Ge", "Ge", "Ge", "Ge", "Ge", "Ge", "Ge", "Ge", "Ge", "Ge", "Ge", "Ge", "Ge"], "positions_A": [[7.791, 10.926, 0.991], [7.791, 1.28, 2.919], [1.948, 2.634, 2.891], [1.948, 4.058, 0.991], [7.791, 10.912, 4.83], [7.791, 1.284, 6.747], [1.948, 2.65, 6.726], [1.948, 4.038, 4.804], [7.791, 10.915, 8.666], [7.791, 1.285, 10.591], [1.948, 2.649, 10.557], [1.947, 4.04, 8.642], [7.791, 10.895, 12.505], [7.791, 1.281, 14.433], [1.947, 2.658, 14.393], [1.946, 4.034, 12.468], [7.791, 5.416, 0.998], [7.791, 6.791, 2.923], [1.948, 8.144, 2.891], [1.948, 9.567, 0.99], [7.791, 5.402, 4.83], [7.791, 6.795, 6.743], [1.948, 8.16, 6.725], [1.948, 9.548, 4.804], [7.791, 5.405, 8.658], [7.791, 6.792, 10.579], [1.948, 8.155, 10.554], [1.948, 9.549, 8.642], [7.791, 5.389, 12.493], [7.791, 6.816, 14.388], [1.942, 8.182, 14.391], [1.948, 9.546, 12.46], [3.895, 10.926, 0.997], [3.895, 1.281, 2.922], [5.843, 2.634, 2.891], [5.843, 4.058, 0.991], [3.895, 10.911, 4.83], [3.895, 1.286, 6.744], [5.843, 2.65, 6.726], [5.843, 4.038, 4.804], [3.895, 10.914, 8.659], [3.895, 1.286, 10.578], [5.843, 2.649, 10.557], [5.844, 4.04, 8.642], [3.895, 10.899, 12.489], [3.895, 1.304, 14.388], [5.844, 2.658, 14.393], [5.845, 4.034, 12.468], [3.895, 5.417, 0.996], [3.895, 6.79, 2.922], [5.843, 8.144, 2.891], [5.843, 9.567, 0.99], [3.895, 5.402, 4.83], [3.895, 6.794, 6.745], [5.843, 8.16, 6.725], [5.843, 9.548, 4.804], [3.895, 5.404, 8.66], [3.895, 6.79, 10.583], [5.843, 8.155, 10.554], [5.843, 9.549, 8.642], [3.895, 5.391, 12.502], [3.895, 6.828, 14.397], [5.849, 8.182, 14.391], [5.842, 9.546, 12.46], [7.791, 0.075, 16.38], [7.791, 1.457, 18.345], [1.941, 2.888, 18.405], [1.949, 4.149, 16.338], [7.791, 0.129, 20.399], [7.791, 1.449, 22.452], [1.942, 2.874, 22.454], [1.943, 4.221, 20.432], [7.791, 5.571, 16.397], [-0.0, 6.993, 18.381], [1.943, 8.413, 18.402], [1.91, 9.686, 16.334], [7.791, 5.636, 20.404], [-0.0, 6.983, 22.429], [1.944, 8.396, 22.453], [1.946, 9.738, 20.43], [3.895, 0.056, 16.395], [3.895, 1.483, 18.378], [5.85, 2.888, 18.405], [5.842, 4.149, 16.338], [3.895, 0.126, 20.403], [3.895, 1.474, 22.429], [5.849, 2.874, 22.454], [5.848, 4.221, 20.432], [3.895, 5.574, 16.399], [3.895, 7.001, 18.378], [5.848, 8.413, 18.402], [5.881, 9.686, 16.334], [3.895, 5.634, 20.404], [3.895, 6.99, 22.431], [5.847, 8.396, 22.453], [5.845, 9.738, 20.43], [7.791, 0.123, 24.443], [7.791, 1.449, 26.43], [1.942, 2.874, 26.492], [1.948, 4.228, 24.472], [7.791, 0.144, 28.48], [7.791, 1.392, 30.56], [1.948, 2.817, 30.507], [1.945, 4.235, 28.517], [7.791, 5.635, 24.452], [0.0, 6.985, 26.47], [1.943, 8.4, 26.493], [1.921, 9.76, 24.471], [7.791, 5.654, 28.495], [0.0, 6.899, 30.573], [1.948, 8.323, 30.509], [1.947, 9.747, 28.524], [3.895, 0.126, 24.451], [3.895, 1.474, 26.47], [5.849, 2.874, 26.492], [5.842, 4.228, 24.472], [3.895, 0.143, 28.496], [3.895, 1.392, 30.572], [5.843, 2.817, 30.507], [5.846, 4.235, 28.517], [3.895, 5.638, 24.45], [3.895, 6.995, 26.462], [5.848, 8.4, 26.493], [5.87, 9.76, 24.47], [3.895, 5.652, 28.483], [3.895, 6.895, 30.566], [5.843, 8.323, 30.509], [5.844, 9.747, 28.524]]}, "run_times": ["r²SCAN+rVV10 relaxation of a strained layer in VASP, 2 runs (4 to 32 atoms): 92 to 1,800 s each on 16 vCPUs (AMD EPYC).", "r²SCAN and HSE06 levels of a strained layer in VASP, 2 runs (4 to 32 atoms): 30 to 3,591 s each on 16 vCPUs (AMD EPYC, Intel Xeon).", "r²SCAN levels of a strained layer, without and with spin–orbit coupling, in VASP, 2 runs (4 to 32 atoms): 38 to 1,092 s each on 16 vCPUs (AMD EPYC).", "r²SCAN relaxation of the superlattice in VASP (128 atoms): 1,695 s on 60 vCPUs (Intel Xeon)."]}